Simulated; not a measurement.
{"formula": "Ge3As2P", "space_group": "C2/m", "property": "spin–orbit splittings at the band edges", "method": {"name": "r²SCAN with spin–orbit coupling", "program": "dft", "known_error": "In our tests on 11 semiconductors with no atom heavier than tellurium, r²SCAN's split-off energies were typically 5% under the measured ones (in Carrier and Wei, arXiv:cond-mat/0403409), while its gaps are usually too narrow, and its spin splittings have had only one test against measurement (Sakano et al., arXiv:1205.3005)."}, "notes": ["The bands, and so the gap, were made self-consistent with spin–orbit coupling, with no atom moved.", "The crystal has an inversion, which with time reversal keeps every level twofold, so no band's spins are split.", "Coordinates of k are in the reciprocal axes of the conventional cell."], "caution": "The crystal's structure or ground state is in some doubt; see the notes after the results.", "structure": {"cell": {"a": 15.944, "b": 3.728, "c": 9.529, "beta": 103.16}, "sites": [["Ge", "4i", 0.0679, 0, 0.092], ["Ge", "4i", 0.2611, 0, 0.715], ["Ge", "4i", 0.3711, 0, 0.5727], ["As", "4i", 0.033, 0, 0.3334], ["As", "4i", 0.34, 0, 0.309], ["P", "4i", 0.348, 0, 0.9483]], "relaxed_in": "r²SCAN+rVV10", "starting_structure": "a calculated one from the Open Quantum Materials Database"}, "values": {"r²SCAN_gap_without_the_coupling_eV": 0.87, "r²SCAN_gap_with_the_coupling_eV": 0.86, "valence_top_at": "zone-boundary point k = (1, 0, −0.5)", "conduction_bottom_at": "near k = (0.99, 0.45, −0.5)", "valence_spin_splitting_meV": 0, "valence_spin_splitting_coefficient_α_eV_Å": 0, "conduction_spin_splitting_meV": 0, "conduction_spin_splitting_coefficient_α_eV_Å": 0}, "ground_state": {"method": "r²SCAN+rVV10", "program": "dft", "energy_above_hull_meV_per_atom": 3, "magnetic_order": "none"}, "notes_on_the_results": {"notes": ["Without the coupling, neither edge is a threefold level that lies clear of the other bands, so no split-off energy is given.", "The remaining notes are on the crystal's structure and ground state.", "At its size, the gap in r²SCAN+rVV10 is typically 20 to 40% too narrow, by our tests, and can be under half the real one."]}, "run_times": {"this_property": ["r²SCAN single point, 2 runs (12 atoms): 5 s (36 k-points) and 17 s (144 k-points) on 4 vCPUs (AMD EPYC).", "r²SCAN single point with band energies (12 atoms, 96 k-points, bands at 140 k-points): 13 s on 16 vCPUs (AMD EPYC).", "r²SCAN single point with band energies, 2 runs (12 atoms, 96 k-points): 19 s (bands at 31 k-points) and 20 s (bands at 25 k-points) on 4 vCPUs (AMD EPYC).", "r²SCAN+SOC single point with band energies (12 atoms, 60 k-points, with a search for the band edges over many further k-points): 17 s on 16 vCPUs (AMD EPYC).", "Together these used 12 vCPU-minutes."]}}